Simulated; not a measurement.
{"material": "amorphous Ta₆₄Ge₃₆ oxide", "family": "optical oxide films and glasses", "design": {"base": "Ta", "second": "Ge", "second_percent": 36, "third": null, "third_percent": 0, "fourth": null, "fourth_percent": 0}, "nominal_atomic_percent": {"Ge": 10.84, "O": 69.88, "Ta": 19.28}, "method": "One cell of this glass, which learned potentials quenched from the melt and DFT then relaxed. One cell's values scatter about the glass's. Springs kept the hot anions from pairing. So fast a quench leaves more disorder than a real glass has, and the composition may really crystallise or unmix. VASP then calculated the cells in r²SCAN+rVV10 at one k-point, without spin. A cell counts as relaxed if no force is over 0.15 eV/Å. A learned potential proposes how the ions follow a strain or a field, and directions in which it slides are pinned. That can leave one cell's modulus a fifth too high. The moduli are Voigt's averages, an upper bound. Neighbours are counted within 1.32 times the cation's usual distance to its three nearest anions, and their means are over the cations. The mean bond length averages each kind of bond's median. The formation energy is from the elements' crystals and molecules, whose runs had their own cutoff and k-meshes, with no correction. The electrons' responses are plain r²SCAN's. The spectrum is of independent electrons on a finer mesh, with the empty bands raised by HSE06's shift. Tauc's line is fitted where α is 30,000 to 200,000 per cm, and no gap is given where it ends well below the cells' lowest transitions. The index is at 633 nm, from ε∞ in a finite field, with that spectrum's dispersion.", "check_against_measurements": {"summary": "Against measurements on dense films and bulk glasses of oxides and oxynitrides, this method's mean error, and its root-mean-square error in a change, were: density 1% low and 5% (45 cases); Young's modulus 18% low and 21% (29 cases); index 1% high and 3% (34 cases); dielectric constant κ 3% low and 37% (76 cases); Tauc gap 13% low and 23% (31 cases, and 1 with no value). Over amorphous materials of all sorts, they were 1% high and 2% for 50 bond lengths, and 1% high and 13% for 53 coordination numbers. No formation energy or thermal conductivity was compared.", "properties": {"density": {"bar": "met", "least_change_taken_as_resolved": "12%"}, "Young's modulus": {"bar": "missed, with an error in a change of 21% (23% among films), against a bar of 11% and 64% for predicting no change", "least_change_taken_as_resolved": "26%"}, "refractive index": {"bar": "missed, with an error in a change of 4.1% among films, against a bar of 3.5% and 19% for predicting no change", "least_change_taken_as_resolved": "7%"}, "dielectric constant κ": {"bar": "missed, with an error in a change of 37% (45% among films), against a bar of 15% and 90% for predicting no change", "least_change_taken_as_resolved": "57%"}, "Tauc gap": {"bar": "missed, with an error in a change of 23%, against a bar of 9% and 39% for predicting no change", "least_change_taken_as_resolved": "26%"}, "mean bond length": {"bar": "missed, with an error in a change of 2.7% among films, against a bar of 2% and 22% for predicting no change", "least_change_taken_as_resolved": "4%"}, "mean coordination number": {"bar": "missed, with an error in a change of 13% (15% among films), against a bar of 10% and 69% for predicting no change", "least_change_taken_as_resolved": "17%"}}}, "atoms_in_the_cell": {"Ge": 11, "O": 72, "Ta": 20}, "density_g_per_cm3": 6.147, "youngs_modulus_gpa": 68.545, "mean_coordination": 5.129, "mean_bond_length_angstrom": 1.895, "formation_energy_ev_per_atom": -2.59, "static_dielectric_constant": 11.029, "refractive_index": 1.915, "tauc_gap_ev": 5.075, "bulk_modulus_gpa": 49.342, "shear_modulus_gpa": 27.019, "electronic_dielectric_constant": 3.542, "hse06_gap_between_levels_at_gamma_ev": 5.045, "failures": [], "structure_from_the_learned_potential": {"cubic_cell_side_angstrom": 11.6, "positions_angstrom": {"Ge": [[1.209, 1.213, 10.884], [3.836, 9.86, 8.656], [10.295, 8.043, 9.711], [2.6, 6.271, 2.556], [4.496, 3.765, 1.936], [3.626, 1.054, 2.871], [4.255, 0.865, 10.178], [8.871, 1.156, 4.331], [6.941, 3.513, 3.772], [10.87, 11.157, 9.44], [2.025, 5.23, 7.582]], "O": [[4.957, 7.554, 5.86], [6.275, 9.941, 2.84], [0.521, 2.79, 10.673], [9.914, 0.116, 10.809], [8.528, 2.764, 3.467], [7.238, 0.366, 7.145], [8.201, 3.307, 7.207], [1.191, 8.662, 5.131], [9.484, 5.009, 8.763], [1.184, 4.328, 6.335], [10.506, 4.768, 2.107], [8.5, 9.424, 7.844], [10.587, 7.445, 2.083], [0.396, 2.169, 2.128], [10.147, 0.806, 3.167], [4.332, 1.052, 4.467], [5.543, 10.6, 5.848], [1.384, 5.736, 1.094], [6.781, 5.196, 3.915], [3.213, 2.639, 2.286], [11.474, 10.043, 2.946], [2.111, 0.186, 3.055], [10.896, 3.31, 4.309], [4.174, 4.365, 5.425], [6.187, 5.293, 6.451], [6.173, 8.668, 0.035], [11.217, 9.505, 9.683], [10.052, 11.581, 7.992], [8.072, 1.365, 9.437], [8.725, 8.027, 10.504], [3.503, 4.396, 8.044], [9.504, 1.336, 5.892], [5.064, 6.934, 10.238], [11.268, 6.398, 4.59], [2.906, 1.222, 11.252], [7.59, 11.459, 0.774], [10.413, 2.587, 8.581], [4.971, 1.934, 7.035], [3.516, 7.071, 1.166], [5.796, 7.393, 3.489], [7.29, 0.466, 4.368], [5.469, 11.464, 10.891], [10.461, 4.797, 11.205], [1.722, 4.839, 3.394], [7.314, 8.85, 5.754], [8.675, 6.228, 6.263], [6.28, 4.286, 8.683], [3.242, 8.981, 10.04], [0.881, 5.069, 8.907], [10.302, 7.602, 7.987], [4.224, 5.241, 2.8], [2.361, 6.804, 7.0], [5.972, 2.962, 2.438], [3.234, 6.715, 4.328], [4.901, 2.427, 9.781], [10.082, 8.64, 5.112], [7.314, 6.832, 8.561], [7.096, 2.657, 11.428], [0.842, 0.319, 9.441], [1.475, 7.665, 2.782], [4.647, 4.209, 0.255], [3.132, 9.424, 7.155], [4.886, 0.452, 1.864], [5.62, 9.555, 8.525], [4.099, 9.73, 0.964], [6.444, 2.79, 5.279], [3.681, 11.593, 8.773], [7.137, 5.44, 11.014], [3.846, 9.322, 4.361], [11.325, 7.181, 10.824], [0.605, 0.087, 0.576], [9.469, 2.261, 0.854]], "Ta": [[5.0, 3.844, 7.029], [9.007, 1.595, 7.763], [7.939, 5.129, 7.672], [5.128, 5.994, 4.719], [0.363, 0.184, 2.397], [11.242, 6.149, 0.825], [5.802, 0.951, 5.604], [4.22, 8.155, 11.477], [10.353, 2.974, 2.403], [5.684, 9.017, 4.367], [6.876, 10.103, 7.256], [2.877, 8.2, 5.709], [5.783, 10.606, 1.059], [0.43, 4.738, 4.659], [5.982, 3.796, 10.585], [6.984, 7.162, 10.366], [11.057, 4.07, 9.612], [9.126, 8.042, 6.542], [11.522, 8.211, 3.64], [8.42, 1.14, 11.33]]}}, "structure_relaxed_by_dft": {"cubic_cell_side_angstrom": 11.459, "positions_angstrom": {"Ge": [[1.375, 1.194, 10.737], [3.683, 9.662, 8.524], [10.331, 7.959, 9.731], [2.556, 6.128, 2.466], [4.341, 3.641, 1.897], [3.521, 0.923, 2.841], [4.436, 0.881, 10.098], [8.755, 1.107, 4.226], [6.809, 3.423, 3.705], [10.77, 11.092, 9.398], [1.871, 5.212, 7.414]], "O": [[4.821, 7.521, 5.771], [6.252, 9.763, 2.794], [0.678, 2.781, 10.556], [9.695, 0.166, 10.692], [8.402, 2.717, 3.391], [7.129, 0.385, 7.109], [8.2, 3.328, 7.027], [1.165, 8.566, 4.722], [9.33, 4.953, 8.813], [0.966, 4.283, 6.242], [10.683, 4.724, 2.365], [8.397, 9.331, 7.915], [10.15, 7.306, 2.061], [0.344, 2.04, 1.857], [9.972, 0.757, 2.994], [4.213, 0.975, 4.441], [5.438, 10.436, 5.889], [1.637, 5.39, 1.002], [6.69, 5.113, 3.795], [3.07, 2.513, 2.27], [11.163, 9.817, 2.738], [1.993, 0.07, 3.025], [10.793, 2.999, 4.191], [4.067, 4.328, 5.312], [6.084, 5.296, 6.328], [6.172, 8.55, 0.1], [11.186, 9.456, 9.708], [9.944, 11.433, 7.922], [7.933, 1.497, 9.284], [8.756, 7.915, 10.509], [3.381, 4.434, 7.901], [9.403, 1.229, 5.79], [5.072, 6.749, 10.201], [10.972, 6.309, 4.594], [3.064, 1.207, 11.173], [7.644, 11.229, 0.97], [10.328, 2.588, 8.53], [4.822, 1.92, 6.967], [3.438, 7.276, 1.269], [5.79, 7.323, 3.454], [7.151, 0.443, 4.312], [5.921, 0.195, 10.775], [10.469, 4.733, 11.295], [1.744, 4.743, 3.487], [7.242, 8.752, 5.809], [8.616, 6.187, 6.224], [6.204, 4.318, 8.543], [3.037, 8.579, 9.736], [0.819, 5.112, 8.825], [10.276, 7.537, 7.997], [4.192, 5.173, 2.707], [2.194, 6.778, 6.773], [5.793, 2.811, 2.431], [3.188, 6.74, 4.132], [4.857, 2.486, 9.561], [9.909, 8.637, 5.109], [7.294, 6.851, 8.488], [6.869, 2.698, 11.366], [0.891, 0.391, 9.263], [1.042, 7.199, 2.461], [4.457, 4.171, 0.234], [2.97, 9.411, 6.978], [4.803, 0.307, 1.869], [5.478, 9.343, 8.525], [4.145, 9.904, 0.301], [6.334, 2.763, 5.256], [3.734, 11.384, 8.808], [7.176, 5.364, 10.939], [3.824, 9.312, 4.222], [11.389, 7.11, 10.836], [0.724, 11.41, 0.433], [9.202, 2.306, 0.76]], "Ta": [[4.892, 3.834, 6.937], [8.942, 1.604, 7.658], [7.869, 5.086, 7.62], [5.06, 5.921, 4.61], [0.301, 0.062, 2.234], [11.346, 6.112, 1.003], [5.686, 0.923, 5.581], [4.143, 8.073, 11.244], [10.233, 2.902, 2.272], [5.641, 8.931, 4.377], [6.766, 9.983, 7.306], [2.783, 8.161, 5.512], [5.872, 10.436, 1.042], [0.264, 4.607, 4.503], [5.854, 3.879, 10.467], [7.014, 7.098, 10.326], [10.966, 4.036, 9.625], [9.04, 7.977, 6.598], [11.081, 8.035, 3.575], [8.111, 1.12, 11.175]]}}, "run_times": ["melt and quench on the learned potential PET-MAD-S 1.6 (with VASP's single points, to correct its pressure), 6 runs (96 to 103 atoms): 4,966 to 8,247 s each on 4 vCPUs (AMD EPYC, Intel Xeon).", "r²SCAN+rVV10 relaxation in VASP, 6 runs (96 to 103 atoms): 867 to 6,628 s each on 16 vCPUs (AMD EPYC).", "r²SCAN response to a field in VASP, 4 runs (96 to 103 atoms): 1,629 to 3,206 s each on 16 vCPUs (AMD EPYC, Intel Xeon).", "r²SCAN+rVV10 force constants in VASP, 4 runs (96 to 103 atoms): 1,260 to 1,585 s each on 16 vCPUs (AMD EPYC, Intel Xeon).", "r²SCAN+rVV10 elastic constants in VASP, 6 runs (96 to 103 atoms): 1,772 to 3,646 s each on 16 vCPUs (AMD EPYC, Intel Xeon).", "HSE06 levels in VASP, 4 runs (96 to 103 atoms): 251 to 356 s each on 16 vCPUs (AMD EPYC).", "r²SCAN optical spectrum in VASP, 4 runs (96 to 103 atoms): 610 to 971 s each on 16 vCPUs (AMD EPYC, Intel Xeon).", "r²SCAN response to a field in VASP (again, by damped steps, as the Born charges had missed their sum rule) (103 atoms): 4,738 s on 16 vCPUs (AMD EPYC)."]}